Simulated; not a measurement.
{"formula": "KHCl2", "space_group": "I4/mcm", "property": "effective masses", "method": {"name": "r²SCAN+rVV10 without spin–orbit coupling or phonons, as the bare bands' conductivity masses, averaged over each edge's carriers at 300 K", "program": "The DFT code and BoltzTraP2 26.3.1", "known_error": "In our tests against HSE06 with spin–orbit coupling, r²SCAN's mean masses were 8% off for the electrons of 12 semiconductors and 13% off for the holes of nine, which were mostly too light."}, "notes": ["A carrier's mass is the harmonic mean over directions.", "The distance to the next band is the least at one k-point, among the states within 0.1 eV of the edge.", "Coordinates of k are in the reciprocal axes of the conventional cell.", "The remaining notes are on the crystal's structure and ground state.", "The gap of a halide in r²SCAN+rVV10 is typically 25 to 35% too narrow, by our tests."], "values": {"electron_mass_mₑ": 0.43, "electron_masses_by_direction_mₑ": {"in the ab plane": 0.44, "along c": 0.43}, "electron_density_of_states_mass_mₑ": 0.43, "effective_density_of_conduction_states_at_300_K_per_cm3": 7e+18, "conduction_bottom_at": "Γ", "distance_to_the_next_conduction_band_eV": 1.19, "hole_mass_mₑ": 1.6, "hole_masses_by_direction_mₑ": {"in the ab plane": 1.1, "along c": 22}, "hole_density_of_states_mass_mₑ": 8.1, "effective_density_of_valence_states_at_300_K_per_cm3": 5.8e+20, "valence_top_at": "near k = (0.11, 0.11, 0)", "distance_to_the_next_valence_band_eV": 0.0}, "structure": {"cell": {"a": 6.868, "c": 7.664}, "sites": [["K", "4a", 0, 0, 0.25], ["H", "4d", 0, 0.5, 0], ["Cl", "8h", 0.1601, 0.6601, 0]], "relaxed_in": "r²SCAN+rVV10", "starting_structure": "a calculated one, made by putting other elements into a structure from the Materials Project or the Crystallography Open Database and relaxing it with the learned potential PET-OMat"}, "ground_state": {"method": "r²SCAN+rVV10", "program": "dft", "energy_above_hull_meV_per_atom": 0, "magnetic_order": "none"}, "run_times": {"this_property": ["r²SCAN+rVV10 single point with band energies, 2 runs (8 atoms, 75 k-points): 5 s (bands at 1 k-point) and 7 s (bands at 40 k-points) on 4 vCPUs (Intel Xeon).", "r²SCAN+rVV10 single point with band energies, 5 runs (8 atoms, 75 k-points): from 5 s (bands at 320 k-points) to 10 s (bands at 229 k-points) on 16 vCPUs, summing to 37 s.", "BoltzTraP2, band interpolation and Boltzmann transport (8 atoms, 6 bands, 723 irreducible k-points): 31 s on 4 vCPUs (AMD EPYC).", "Together these used 13 vCPU-minutes."]}}